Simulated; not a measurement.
{"formula": "YAu2Zn4", "space_group": "P4_2/mnm", "property": "optical response and colour of a metal", "method": {"name": "r²SCAN", "program": "dft", "known_error": "In our tests on 21 metals, its reflectance near 633 nm missed the measured one by 4 percentage points in the median, but by 19 to 28 in copper, TiN and AuAl₂, and in an earlier test by 38 in VN."}, "notes": ["The spectrum is that of independent particles, without local fields or spin–orbit coupling. The free electrons' damping isn't calculated, but taken as 0.1 eV. The transitions between bands are smeared by 0.1 eV, and their lifetimes, which would smooth peaks and dips, are left out.", "A reflectance is a flat surface's at normal incidence, and the colour is that of its mirror reflection in daylight. They and ε are means over polarisations. The film is free-standing and has that mean ε, and the sunlight is AM1.5G. The sphere is far smaller than the wavelength, and a value for a range is a mean over photon energy.", "r²SCAN puts the filled d bands of Au too high, so any transitions from them begin too low, in a true metal by some tenths of an eV.", "The lowest plasmon is taken as the first energy at which ε₁ rises through zero with an ε₂ under 2, or under 5 if that zero is sharp. The strongest peak of energy loss can lie far higher. Over 8 eV ε₁ often grazes zero, so the plasmon can be many eV wide, and another zero could have counted. Its energy hasn't been tested against measurement."], "values": {"unscreened_plasma_energy_of_free_electrons_eV": 4.76, "least_unscreened_plasma_energy_over_polarisations_eV": 4.51, "polarisation_of_plasmon_and_onset": "along c", "lowest_plasmon_eV": 12.47, "interband_onset_eV": null, "reflectance_percent": {"450 nm": 63, "550 nm": 62, "633 nm": 64, "650 nm": 64}, "permittivity_at_633_nm": {"ε1": -8.8, "ε2": 21}, "interband_ε2": {"0.5 eV": 86, "0.75 eV": 66, "1 eV": 48, "1.25 eV": 31, "1.5 eV": 29, "2 eV": 21, "3 eV": 13, "5 eV": 4.8}, "plasmonic_quality_−ε1/ε2_at_633_nm": 0.42, "colour_CIELAB": {"L*": 83, "a*": 1, "b*": 0, "C*": 1}, "sunlight_absorbed_by_an_opaque_piece_percent": 32, "daylight_through_a_10_nm_film_percent": 21, "width_of_hyperbolic_range_eV": 0.0, "absorption_of_a_small_sphere_in_water_um2_per_um3": {"400 to 700 nm": 15, "700 to 1350 nm": 4.0}, "mean_interband_ε2_from_800_to_2500_nm": 49}, "structure": {"cell": {"a": 7.6, "c": 4.263}, "sites": [["Y", "2a", 0, 0, 0], ["Au", "4f", 0.2915, 0.2915, 0], ["Zn", "8i", 0.1455, 0.5971, 0]], "relaxed_in": "r²SCAN", "starting_structure": "a calculated one from the Alexandria database"}, "ground_state": {"method": "r²SCAN", "program": "dft", "energy_above_hull_meV_per_atom": 19, "magnetic_order": "none"}, "notes_on_the_results": {"notes": ["The free electrons' plasma energy is 4.76 eV (4.5 across c and 5.2 along c). The plasmon is given for light polarised along c, where the crystal conducts best. With the transitions between bands, the lowest plasmon lies at 12.47 eV, where that polarisation's ε₁ rises through zero and ε₂, with the free electrons' part, is 1.1.", "For light polarised along c, the ε₂ of the transitions between bands is already over 1 at 0.3 eV, the lowest energy that is looked at, so no onset is given. A clear window, in which it stays under 1 just above the plasmon, is looked for only where the plasmon lies under 5 eV.", "At 633 nm, depending on the polarisation, it reflects 64% across c and 62% along c, a contrast of 2 points.", "Between 0.5 and 5 eV, a small sphere of it in water absorbs with its most prominent peak at 4.61 eV, where its cross-section for each volume is 107 μm² per μm³ and ε is −2.9 + 4.0i for the polarisation that absorbs most. The sphere's plasmon needs ε₁ near −3.5 and a small ε₂."]}, "run_times": {"this_property": ["r²SCAN single point with independent-particle optics (14 atoms, 224 k-points, 112-point k-mesh for the optics, 183 bands, k·p interpolation between the k-points): 2.3 min on 4 vCPUs (AMD EPYC)."]}}